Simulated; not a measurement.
{"formula": "BiWO4", "space_group": "Cmcm", "property": "electric field gradients and quadrupole couplings", "method": {"name": "r²SCAN+U (U = 3 eV on W)", "program": "dft", "known_error": "In our tests on 74 crystals, none a known magnet or with a U, 83 quadrupole couplings lay typically 10% from the measured ones, but small ones can be far off, and in four salts with nearly degenerate d orbitals Fe's Mössbauer splittings were mostly 1.6 to 3 times too large."}, "notes": ["The gradients are for atoms at rest. Vzz is the tensor's principal value of largest size. A coupling is the size of eQVzz/h, for the isotope's tabulated quadrupole moment Q (Stone, IAEA, INDC(NDS)-0833, 2021, and for Bi arXiv:2503.19488). A site's number counts its element's sites in the structure's order. The gradients are calculated with harder PAW data than usual, which can change the gradients at elements other than Bi by about a tenth.", "Spin–orbit coupling is left out, which can move the gradients at and beside Bi and W. In our tests it moved some heavy elements' by next to nothing, and Bi's in Bi₂Se₃ by over half.", "The gradients are those of the magnetic state, whose order, uneven filling of the orbitals or slight distortion can give a site a gradient or an asymmetry that the structure's symmetry forbids. Where it makes a site's atoms differ, the largest is given. An NQR line leaves out the hyperfine field of that order, which would split it.", "The remaining notes are on the crystal's structure and ground state.", "The magnetic orders were compared without spin–orbit coupling, which is strong on W, and can change which is lowest.", "r²SCAN+U can choose the wrong magnetic order, or give one to a crystal that really has none.", "A U can give moments to a compound with one d electron that really has none, as it does the metal SrVO₃, and VO₂, whose ions really pair."], "caution": "Some of these results are doubtful; see the notes after them.", "values": {"sites": {"Bi": {"Vzz_1e21_V_per_m2": -36.6, "asymmetry": 0.31, "Vzz_axis": "along b", "isotope": "209Bi", "quadrupole_coupling_size_MHz": 373, "highest_NQR_line_MHz": 61.7}, "W": {"Vzz_1e21_V_per_m2": null}, "O1": {"Vzz_1e21_V_per_m2": 2.76, "asymmetry": 0.06, "isotope": "17O", "quadrupole_coupling_size_MHz": 1.71, "highest_NQR_line_MHz": 0.513}, "O2": {"Vzz_1e21_V_per_m2": 3.06, "asymmetry": 0.4, "isotope": "17O", "quadrupole_coupling_size_MHz": 1.89, "highest_NQR_line_MHz": 0.551}, "O3": {"Vzz_1e21_V_per_m2": -2.66, "asymmetry": 0.99, "isotope": "17O", "quadrupole_coupling_size_MHz": 1.64, "highest_NQR_line_MHz": 0.435}}}, "structure": {"cell": {"a": 3.875, "b": 15.218, "c": 5.591}, "sites": [["Bi", "4c", 0, 0.3079, 0.25], ["W", "4c", 0, 0.0838, 0.25], ["O", "4a", 0, 0, 0], ["O", "4c", 0, 0.5912, 0.25], ["O", "8f", 0, 0.1878, 0.0158]], "relaxed_in": "r²SCAN+U (U = 3 eV on W)", "starting_structure": "a calculated one from the Alexandria database"}, "ground_state": {"method": "r²SCAN+U", "program": "dft", "energy_above_hull_meV_per_atom": 41, "magnetic_order": "ferromagnetic", "kind_of_order_is_decided_in_this_method": false}, "notes_on_the_results": {"notes": ["In 10²¹ V/m², Vzz comes out as +1.32 (asymmetry 0.13) at W. That isn't given as a value, since it changes much with the k-points.", "By Löwdin's projections, Bi's p orbital along the axis of Vzz holds 0.60 electrons, and the two across it 0.51 each on average. These counts move charge from anions to cations, so they compare only between sites with like neighbours, and to about 0.03 electron. In our tests an imbalance of under 0.2 electron followed the gradient poorly.", "At O1, O2 and O3, a coarser mesh of k-points may change the gradient by up to a quarter, or by 0.04 × 10²¹ V/m² where it is small.", "Where the asymmetry is near 1, Vzz's sign and axis say little.", "The remaining notes are on the crystal's structure and ground state.", "The magnetic order is undecided, since the lowest states are too close to rank with confidence.", "The electrons with a U may settle in several states, and this is the lowest that a search found in this cell.", "The crystal comes out as a metal with its U, which suits insulators: a U favours moments, and an order of charges or orbitals that would open a gap can be missed.", "Spin–orbit coupling takes the ground state's density of states at the Fermi level from 0.08 to 0.10 per eV per atom."]}, "run_times": {"this_property": ["r²SCAN+U single point with electric field gradients, 2 runs (12 atoms, spin-polarised, 800 eV cutoff): 59 s (560 k-points) and 2.0 min (1,296 k-points) on 16 vCPUs (AMD EPYC).", "r²SCAN+U single point (12 atoms, 648 k-points, spin-polarised): 42 s on 16 vCPUs (AMD EPYC).", "Together these used 59 vCPU-minutes."]}}